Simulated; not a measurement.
{"formula": "SrFeRhGe2", "space_group": "I-4m2", "property": "magnetic ground state among collinear orders", "method": {"name": "r²SCAN", "program": "dft", "known_error": "On metals of V to Ni other than oxides and halides in our tests, it told rightly whether a magnet has a net moment or is an antiferromagnet in 82 of 96, made strong magnets' net moments 14% too large on average, and gave moments to 13 of 22 that have no magnetic order. Its competing phases and elements may have used any of our builds. Put on one zero, their energies agreed within 0.13 meV per atom in nine of ten, but about one magnetic run in fifty ended in another state."}, "notes": ["The moments are spins alone, and a site's is that within a sphere whose radius is about 0.4 of its atom's shortest bond.", "r²SCAN puts the magnetic metals Cr, Fe and Co too low in energy beside many of their compounds, so one that has been made can seem unstable, most of all where that element is among its competing phases.", "Plain r²SCAN's moments in the antiferromagnetic metals that we tested were about right where the measured ones are large, but 1 to 2 μB too high where those are about 2 μB or less. Plain r²SCAN also gives moments, small or large, to many metals that have no magnetic order."], "caution": "Some of these results are doubtful; see the notes after them.", "structure": {"cell": {"a": 4.149, "c": 10.931}, "sites": [["Sr", "2a", 0, 0, 0], ["Fe", "2c", 0, 0.5, 0.25], ["Rh", "2d", 0, 0.5, 0.75], ["Ge", "4e", 0, 0, 0.3692]], "relaxed_in": "r²SCAN", "starting_structure": "a calculated one from the Alexandria database"}, "values": {"magnetic_order": "antiferromagnetic", "kind_of_order_is_decided_in_this_method": true, "net_moment_μB_per_formula_unit": 0.0, "site_moments_μB": {"Fe": [2.65, -2.65], "Ge": [0.06, -0.06, 0.0]}, "list_of_orders": [{"order": "the ground state's order (spins opposed in half of the Fe–Fe pairs at 4.19 Å and half at 6.15 Å)", "energy_meV_per_magnetic_atom": -115}, {"order": "spins opposed in all of the Fe–Fe pairs at 4.19 Å and half at 6.15 Å", "energy_meV_per_magnetic_atom": -80}, {"order": "parallel spins", "energy_meV_per_magnetic_atom": 0}, {"order": "spins opposed in none of the Fe–Fe pairs at 4.19 Å and all at 6.15 Å", "energy_meV_per_magnetic_atom": 0.2}]}, "ground_state": {"method": "r²SCAN", "program": "dft", "energy_above_hull_meV_per_atom": 75}, "notes_on_the_results": {"notes": ["By their coarse meshes of k-points, the list's energies can be several meV off.", "Spins are opposed in half of the Fe–Fe pairs at 4.15 Å and in all at 5.87 Å. The spins form alternating (101) layers, 3.9 Å apart.", "This is the lowest state found from five collinear starts. The list's distances and energies, per Fe, are from rougher runs with fewer k-points, on the structure relaxed from parallel spins. With the two compared states relaxed and with the full k-points, this state lies 131 meV per Fe below parallel spins. The list leaves out the state without moments, which lies at +464.", "In its magnetic order, a distortion strains the crystal by up to 0.8% and shifts atoms by up to 0.02 Å, which is averaged out in the structure that is given."]}}